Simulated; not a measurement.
{"material": "amorphous Si₆₁Mg₃₉ oxide", "family": "silicate, aluminate and oxynitride glasses", "design": {"Al": 0, "Mg": 39, "Sr": 0, "La": 0, "Y": 0, "Sc": 0, "Ta": 0, "Ti": 0, "nitrogen": 0}, "nominal_atomic_percent": {"Si": 23.37, "Mg": 14.94, "O": 61.69}, "method": "A learned potential (a NEP fitted to r²SCAN) cooled 16 melts of about 401 atoms from 3966 K at 7 K/ps in LAMMPS. Anions were kept from pairing in the melts, and any percentage of N in the name is of the anions. The densities and neighbours are the potential's, at 300 K, over the 16 that stayed amorphous. The mean coordination counts the anions around a cation, which lie within 2.7 Å of Mg and 2.1 Å of Si. The neighbours are counted in the same way. The rest are means over small cells, which the potential quenched faster. r²SCAN in the DFT code relaxed the atoms without spin, in a cell whose volume the potential had set, and HSE06 was run on the result. A gap lies between a cell's highest filled and lowest empty levels at Γ, so tail and defect states count. The formation energy is from the elements' crystals and O₂ and N₂ molecules, with no correction. The quench is many orders of magnitude faster than any real melt's, and the glass has no hydrogen or pores, so a deposited film may be denser or lighter. This composition may crystallise or unmix when it is really melted.", "check_against_measurements": {"summary": "This method's density was compared with 56 measurements on bulk silicate, aluminate and oxynitride glasses, of which 23 were new after the potential's last refit. It was 4% low on average and 11% low at worst, in the only glass with Ta, and a change between two glasses was off by 3.7% (root mean square). Only one glass had Ti, and every one with nitrogen also had Mg, Sr, Sc, Y or La. The number density is the same quantity over the known mean mass, so it has the same errors. No deposited film was compared, and nor was any gap, formation energy or coordination number.", "properties": {"density": {"bar": "met", "least_change_taken_as_resolved": "8%"}, "number density": {"bar": "met", "least_change_taken_as_resolved": "8%"}}}, "density_g_per_cm3": {"mean": 2.51, "standard_error": 0.008}, "atoms_per_nm3": {"mean": 75.345, "standard_error": 0.228}, "mean_coordination": {"mean": 4.274, "standard_error": 0.008}, "formation_energy_ev_per_atom": {"mean": -2.913, "standard_error": 0.006}, "r2scan_gap_ev": {"mean": 4.481, "standard_error": 0.068}, "hse06_gap_ev": {"mean": 5.583, "standard_error": 0.07}, "each_glass_density_g_per_cm3": [2.518, 2.499, 2.491, 2.506, 2.455, 2.495, 2.505, 2.55, 2.538, 2.52, 2.558, 2.475, 2.514, 2.482, 2.496, 2.565], "neighbours": {"Mg": {"O": {"number": 4.701, "distance_angstrom": 2.082}}, "Si": {"O": {"number": 4.001, "distance_angstrom": 1.63}}}, "small_cells": {"asked": 6, "relaxed": 6, "with_hse06": 6, "whose_relaxation_ended_early": 0, "with_crystalline_order": 0}, "run_times": ["a learned potential's quench at 7 K/ps in LAMMPS, 4 melts to a run, 4 runs (399 to 402 atoms): 3,053 to 4,544 s each on 4 vCPUs (AMD EPYC).", "a learned potential's quench of 6 small cells in LAMMPS (81 atoms): 184 s on 4 vCPUs (AMD EPYC).", "r²SCAN relaxation, 6 runs (78 to 81 atoms): 29 to 46 s each on 16 vCPUs (Intel Xeon).", "r²SCAN single point, 6 runs (78 to 81 atoms): 7 to 11 s each on 16 vCPUs (Intel Xeon).", "HSE06 single point, 6 runs (78 to 81 atoms): 17 to 38 s each on 16 vCPUs (Intel Xeon)."]}